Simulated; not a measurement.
{"formula": "C26H20MnN10O4S2", "space_group": "P-1", "property": "orbital make-up of the electronic states", "method": {"name": "r²SCAN+rVV10, with Löwdin's projections of the states", "program": "our DFT code", "known_error": "In our tests on 61 crystals, our DFT code and VASP agreed within 0.05 eV on a centre and 1 point on a share nine times in ten, but another choice of orbitals often changes a share by 10 to 60% of itself, and typically moves a centre by 0.1 eV, or by 0.3 for an early metal's d and 0.7 for a metal's p."}, "notes": ["Our DFT code projects the states on free atoms' orbitals, made orthogonal by Löwdin's method, and our own script averages over energy, so counts and shares are approximate.", "A shell's centre is the mean energy of the middle 80% of its filled states, over all its element's atoms, and its marks are the means around their 10% and 90% points. Its count includes its share of the bonds, so a formally empty shell has one too.", "Energies are from the valence-band top, and states are counted down to −12 eV. A shell may have gaps between its marks, so its centre is a mean and needn't be a level. Weight in a distant band can pull a mark far out, and the centre too.", "The shares of the highest filled and the lowest empty state are means over any states that are degenerate with them. Those within 0.3 eV can differ, since a flatter band nearby can outweigh that state.", "The rest of the states lies in shells that aren't named, such as most elements' outer s, or in no orbital, as between the atoms. Most metals' empty p shells aren't projected on, so their neighbours' counts and shares take in part of that weight.", "The remaining notes are on the crystal's structure and ground state.", "Without a U, the gap in r²SCAN+rVV10 of a compound with moments on an open d shell can be several times too narrow.", "r²SCAN+rVV10 can choose the wrong magnetic order, or give one to a crystal that really has none."], "caution": "Some of these results are doubtful; see the notes after them.", "structure": {"cell": {"a": 7.429, "b": 8.452, "c": 11.327, "alpha": 94.24, "beta": 109.17, "gamma": 94.61}, "sites": [["Mn", "1a", 0, 0, 0], ["C", "2i", 0.1264, 0.8431, 0.7769], ["C", "2i", 0.1071, 0.8244, 0.2574], ["C", "2i", 0.1326, 0.6698, 0.0897], ["C", "2i", 0.1628, 0.7059, 0.3358], ["C", "2i", 0.1869, 0.544, 0.16], ["C", "2i", 0.2031, 0.5622, 0.2866], ["C", "2i", 0.2666, 0.437, 0.3658], ["C", "2i", 0.3161, 0.4209, 0.7359], ["C", "2i", 0.3355, 0.3191, 0.5314], ["C", "2i", 0.3394, 0.3985, 0.8595], ["C", "2i", 0.3558, 0.2989, 0.6609], ["C", "2i", 0.4186, 0.1609, 0.7138], ["C", "2i", 0.438, 0.151, 0.8392], ["O", "2i", 0.2814, 0.1435, 0.0966], ["O", "2i", 0.2722, 0.4562, 0.4863], ["N", "2i", 0.116, 0.88, 0.8769], ["N", "2i", 0.0916, 0.8076, 0.136], ["N", "2i", 0.3273, 0.3024, 0.3399], ["N", "2i", 0.372, 0.2257, 0.4471], ["N", "2i", 0.3987, 0.2665, 0.9114], ["H", "2i", 0.0748, 0.9371, 0.2936], ["H", "2i", 0.1226, 0.6633, -0.0082], ["H", "2i", 0.1774, 0.7265, 0.4338], ["H", "2i", 0.2174, 0.4347, 0.1178], ["H", "2i", 0.316, 0.2013, 0.1805], ["H", "2i", 0.2683, 0.5309, 0.6992], ["H", "2i", 0.3447, 0.2, 0.0447], ["H", "2i", 0.3103, 0.4915, 0.9201], ["H", "2i", 0.4518, 0.0639, 0.6593], ["H", "2i", 0.4887, 0.0461, 0.8834], ["S", "2i", 0.1398, 0.7975, 0.6395]], "relaxed_in": "r²SCAN+rVV10", "starting_structure": "a measured one from the Crystallography Open Database"}, "values": {"filled_shells": {"Mn 3d": {"electrons_per_atom": 5.2, "centre_eV": -1.87, "lower_mark_eV": -5.1, "upper_mark_eV": -0.2}, "C 2p": {"electrons_per_atom": 2.4, "centre_eV": -6.32, "lower_mark_eV": -9.9, "upper_mark_eV": -2.9}, "O 2p": {"electrons_per_atom": 4.5, "centre_eV": -6.58, "lower_mark_eV": -10.1, "upper_mark_eV": -3.4}, "N 2p": {"electrons_per_atom": 3.4, "centre_eV": -5.08, "lower_mark_eV": -9.3, "upper_mark_eV": -2.3}, "H 1s": {"electrons_per_atom": 0.6, "centre_eV": -7.45, "lower_mark_eV": -10.2, "upper_mark_eV": -4.7}, "S 3p": {"electrons_per_atom": 4.3, "centre_eV": -2.74, "lower_mark_eV": -6.7, "upper_mark_eV": -1.3}}, "shares_within_0.3_eV_of_the_valence_band_top_percent": {"Mn 3d": 61, "N 2p": 15, "S 3p": 7, "C 2p": 3, "O 2p": 2, "H 1s": 1, "the rest": 11}, "shares_within_0.3_eV_of_the_conduction_band_bottom_percent": {"C 2p": 62, "N 2p": 26, "O 2p": 8, "S 3p": 1, "the rest": 3}, "shares_of_the_highest_filled_state_percent": {"Mn 3d": 61, "N 2p": 14, "S 3p": 8, "C 2p": 3, "O 2p": 2, "H 1s": 1, "the rest": 11}, "shares_of_the_lowest_empty_state_percent": {"C 2p": 61, "N 2p": 27, "O 2p": 9, "the rest": 3}, "other_spins_edge_below_the_valence_band_top_eV": 1.35, "other_spins_edge_above_the_conduction_band_bottom_eV": 0.01, "top_and_bottom_have_opposite_spins": false}, "ground_state": {"method": "r²SCAN+rVV10", "program": "our DFT code", "energy_above_hull_meV_per_atom": 257, "magnetic_order": "ferromagnetic", "kind_of_order_is_decided_in_this_method": false}, "notes_on_the_results": {"notes": ["What a shell has below the lowest energy that is counted, as in the 2s bands of N, O and F, is left out, so its count can be short. That limit may run through a band here, so the marks and centres of O 2p and H 1s may depend on it.", "The remaining notes are on the crystal's structure and ground state.", "Its volume ends 8% smaller and its cell's a ends 7% shorter than in the measured structure from which it began. The calculation leaves out thermal and zero-point expansion.", "The magnetic order is undecided, since the lowest states are too close to rank with confidence. The spins lie 7.4 Å or more apart and hardly couple, so they would be paramagnetic at all but the lowest temperatures."]}, "run_times": {"this_property": ["Our DFT code, r²SCAN+rVV10 single point with density of states (63 atoms, 48 k-points, 336-point k-mesh for the density of states, spin-polarised): 12 min on 16 vCPUs (Intel Xeon)."]}}